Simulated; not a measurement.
{"formula": "AlF3", "space_group": "R-3c", "property": "core-level shift in X-ray photoemission", "of": {"line": "Al 2p", "reference": "aluminium, in space group 225"}, "method": {"name": "r²SCAN without spin–orbit coupling, with a core electron taken out of one atom in a supercell of 64 atoms, and the valence electrons relaxed (ΔSCF). Our own script subtracts the reference crystal's result", "program": "VASP 6.6.1, with our DFT code and pydefect 0.10.1 for a charged supercell's images", "known_error": "Our only tests on halides were five lines of Cl, Br and I, whose shifts lay from 0.3 eV below rough measured ones to 1.7 above them, and in oxides with a gap most shifts were about 1 eV too high."}, "notes": ["The hole leaves the supercell charged. The screening part includes a correction of +1.22 eV for its periodic images, with the electrons' permittivity of 1.9 that our DFT code gives in r²SCAN.", "Where Al is bonded to oxygen or fluorine, as here, its line is less sure than usual. In our tests on oxides, a second code's shifts differed from VASP's by 0.3 to 0.5 eV.", "Counted from the valence band's top, as the known error's measurements of such crystals are too, a shift tells as much of that top as of the atom's charge. Counted from the Fermi level, as most spectra are, the line would lie higher by up to that top's real distance from the conduction band. The top is r²SCAN's, whose error differs between kinds of state, so a small shift between two crystals with unlike tops may be the functional's.", "A positive shift is a higher binding energy than the reference's. The initial-state part is from the level's depth in the ground state, and the screening part is positive where the hole is screened less well than in the reference. Satellites, vibrations and surfaces are left out.", "The level's depth is from the crystal's own cell, and the screening part from two runs of the supercell with the same settings, with the hole and without. There the hole's atom is a species of its own, and the others may have softer PAW files.", "The reference was calculated at its measured structure.", "The remaining notes are on the crystal's structure and ground state.", "The gap of a halide in r²SCAN is typically 25 to 35% too narrow, by our tests."], "structure": {"cell": {"a": 4.884, "c": 12.482}, "sites": [["Al", "6b", 0, 0, 0], ["F", "18e", 0.4136, 0, 0.25]], "relaxed_in": "r²SCAN", "starting_structure": "a measured one from the Crystallography Open Database"}, "values": {"binding_energy_from_the_valence_band_top_eV": 71.96, "binding_energy_shift_eV": -0.74, "initial_state_part_eV": -4.42, "screening_part_eV": 3.69, "counted_from": "the valence band's top", "reference_counted_from": "the Fermi level"}, "ground_state": {"method": "r²SCAN", "program": "our DFT code", "energy_above_hull_meV_per_atom": 0, "magnetic_order": "none"}, "run_times": {"this_property": ["Our DFT code, r²SCAN DFPT permittivity and Born charges with their ground state (8 atoms, 5×5×5 k-mesh, 5×5×5 k-mesh for the density and further k-points of its own for the field's response): 6 s on 4 vCPUs (AMD EPYC).", "pydefect, image-charge correction: 2 s on 4 vCPUs (AMD EPYC).", "Its runs, timed or not, include those on its reference."]}}